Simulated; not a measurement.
{"property": "core-level binding energies and their shifts (XPS)", "surface": "Si(111), with one F on each top Si atom", "species": "AlMe2Cl (chlorodimethylaluminium), after a reaction on the surface. It has become C2H6AlClF (with F from the slab, bonded to the surface's Si). Within the slab 1 Si–F bond opened.", "structure_from": "r²SCAN+rVV10 in our DFT code relaxed it, after a search with a learned potential. That search was for the whole adsorbate and met this product on the way, so other products may lie lower, and the barrier to it wasn't calculated. In that functional it lies at -0.73 eV from the clean slab and the free adsorbate.", "series": ["Core levels of the products of the adsorption of the methylaluminium chlorides on Si(111), with one F on each top Si atom, changing the number of Cl", "Core levels of the products of the adsorption of compounds of Al on Si(111), with one F on each top Si atom, changing the ligands", "Core levels of the products of the adsorption of AlMe2Cl on Si(111), changing how the surface is ended"], "slab": "The slab was cut from the bulk crystal, with 3 bilayers and an H-capped back. The lowest bilayer and its H are held. Here its cell has 54 Si, 15 H, 9 F, Al, 2 C and Cl in all, on 1.15 nm², which makes 0.87 of the added species per nm². The full, ordered layer is an idealised ending.", "definition": "A binding energy is the energy that takes one electron out of that atom's core shell, with the other electrons relaxed and the nuclei held, as in the main line of an X-ray photoelectron spectrum (XPS). It counts from the clean face's vacuum level, with the substrate's own lines held where they are on the clean face, as spectra are aligned in practice. A measured spectrum counts from the sample's Fermi level, and so lies several eV lower, so it's the distances between the lines here, the substrate's included, that compare with one. A shift is this line less the other, so that a positive one is a higher binding energy. Its initial-state part is the change in the depth of the shell's Kohn–Sham level without a hole, and its final-state part is the rest, which is negative where the hole is better screened. Satellites, multiplets and vibrations are left out.", "method": "Plane-wave PAW DFT in VASP 6.6.1, in r²SCAN, HSE06 and PBEsol, all on that one structure, with a cutoff of 450 eV, real-space projectors, Gaussian smearing of 0.05 eV, a shifted 2×2 mesh, and the Coulomb kernel cut off across the vacuum. The PAW files are Si_GW, H, F, Al_GW, C and Cl_GW. Each energy is the difference of two self-consistent total energies, with and without the hole (ΔSCF). The hole is spherical and has no spin, and the rest of the core is frozen. The runs have no spin. The electron leaves the slab. Our own classical correction turns the thin slab, with a hole in every cell, into a thick solid with one hole. It treats the hole as a charge in a layered dielectric (after Komsa and Pasquarello, Phys. Rev. Lett. 110, 095505, 2013), whose permittivity is the slab's own answer to a field in r²SCAN. With a hole the bands' fillings are held, with few or no empty bands, so VASP's warnings of too few bands and of their order are expected. The energy is minimised until a step gains under 3 meV, or for at most 16 steps (twice, if those still gain over 30), in PBEsol from the ground state's orbitals, and then in each other functional from the last one's. That aims at the state which grows out of the ground state, though where the hole pulls an empty level down, electrons can drift into it. HSE06 took one point of that mesh, plus r²SCAN's change from there to the whole mesh. Charges are Bader's, from critic2, and count the hole's own. They're only a rough guide to a shift, since a hole makes its atom's basin swell, and the border between two atoms of one element moves easily. So a species' gain of Bader electrons overstates what the hole draws from the slab, most of all where its atom is bonded to the surface. A bond here is a distance within about 0.4 Å of the sum of two covalent radii. For H that is 0.3 Å, so a line's fragment may be named without an H that bridges to the surface.", "scale": "The calculation gives only differences, so each functional is made to match one measured line of each element, which no shift depends on: Al 2p3/2 at 72.7 eV from the Fermi level in aluminium (as given by Preobrajenski et al., 2021), with HSE06 made to match r²SCAN on AlCl3 gas instead; Cl 2p3/2 at 207.39 eV in HCl gas (as given by Beach, 1985); C 1s at 290.84 eV in CH4 gas (as given by Wang and Chong, 2025); Si 2p3/2 at 107.1 eV in SiH4 gas (our estimate from the 107.3 eV that Ozaki et al., 2016 give for Si 2p, which we take for the doublet's centre); F 1s at 694.31 eV in HF gas (as given by Beach, 1985). ", "known_errors": "Our lab check was on bare and ended faces of Si, Ge, diamond and SiC, small organic molecules on Si and Ge, and bare III–V faces. r²SCAN missed 31 measured shifts between two lines of one element in one sample by 0.12 eV on average, or 25% of their mean size (HSE06 by 0.12 eV and PBEsol by 0.14 eV), and by 0.6 at most, and had the right sign in 24 of the 25 of 0.2 eV or more. It missed 6 distances between lines of unlike elements by 0.17 eV on average, or 0.06% (HSE06 by 0.16 eV and PBEsol by 0.24 eV), and by 0.3 at most. In a change of those from one species or surface to another it missed by 0.23 eV, or 25% of the changes' mean size. That met our own marks. It had no case like this one, with such a species on this sort of substrate, so these values' errors may be larger. The scale of Al is set in a metallic crystal, and carries over to other materials less well. On such scales r²SCAN's binding energies of gases were off from measurements by -0.1 to +0.1 eV for Sn, -1.2 to -0.3 eV for Ti, -1.1 to -0.3 eV for Cr, +0.3 to +0.4 eV for Fe and +0.2 to +0.9 eV for Co (at most 0.3%), and no other element was tested. A distance between such a line and another element's has that error too, and shifts between like compounds should be surer. On the molecules by which we chose the PAW files, r²SCAN's shifts differed on average from those of all-electron PySCF, whose whole core relaxes, by 0.15 eV for Al (6%; 6 molecules; 0.09 eV in the final-state part alone), 0.09 eV for Cl (3%; 7 molecules; 0.03 eV in the final-state part alone), 0.05 eV for C (1%; 10 molecules; 0.03 eV in the final-state part alone), 0.18 eV for Si (7%; 6 molecules; 0.11 eV in the final-state part alone) and 0.03 eV for F (3%; 8 molecules; 0.01 eV in the final-state part alone). In tests on a few insulators and semiconductors, a line moved by 0.03 eV on average and 0.16 at most with the holes twice as far apart, at the same coverage (21 holes, in PBEsol); by 0.03 eV on average and 0.10 at most with a thicker slab (9 holes, in PBEsol); by 0.01 eV on average and 0.08 at most with a finer k-mesh (15 holes, in PBEsol); by 0.03 eV on average and 0.13 at most with a cutoff of 600 eV and exact projectors (9 holes, in r²SCAN). No shift of a surface species from a free molecule was checked against measurements, and such a one also has the error of the face's vacuum level. The lines are for this coverage, and include the field of the species in the other cells. In three PBEsol tests outside metals, a quarter of the coverage moved a line by 0.14 to 0.37 eV, or 14 to 27% of the species' change to the vacuum level. A line also depends on its structure: bonds 0.02 Å shorter moved one molecule's Hf 4f by 0.22 eV.", "substrate": {"about": "Its own lines are of a hole on one atom near the clean slab's middle, which is only 5 Å under its outermost atoms, moved by their initial-state shifts to the mean of that element's atoms there.", "binding_energy_eV": {"Si 2p3/2": {"r²SCAN": 105.99, "HSE06": 106.18, "PBEsol": 106.06}}, "electronic_permittivity_in_the_slab's_middle_in_r²SCAN": 10.8, "change_of_the_vacuum_level_from_the_clean_face's_in_r²SCAN_eV": -0.49}, "lines": [{"line": "Al 2p3/2", "atom": "Al1", "which_is": "Al in C2H6AlCl, bonded to 2 C and Cl, and to F of the surface", "atoms_like_it_with_itself": 1, "bond_lengths_ang": {"C": [1.93, 1.93], "Cl": [2.54], "surface F": [1.72]}, "height_over_the_clean_face's_outermost_heavy_atom_ang": 1.6, "binding_energy_eV": {"r²SCAN": 79.61, "HSE06": 79.61, "PBEsol": 79.46}, "shifts": [{"from": "free AlMe2Cl's Al bonded to 2 C and Cl", "eV": {"r²SCAN": -0.84, "HSE06": -0.82, "PBEsol": -0.91}, "initial-state_part_in_r²SCAN_eV": 0.4, "final-state_part_in_r²SCAN_eV": -1.24}], "in_r²SCAN": {"bader_charge_without_and_with_the_hole_e": [2.32, 2.44], "species'_gain_of_bader_electrons_with_the_hole": 0.19, "correction_for_the_hole's_images_already_included_eV": 3.14}}, {"line": "Cl 2p3/2", "atom": "Cl2", "which_is": "Cl in C2H6AlCl, bonded to Al, and to Si of the surface", "atoms_like_it_with_itself": 1, "bond_lengths_ang": {"Al": [2.54], "surface Si": [2.14]}, "height_over_the_clean_face's_outermost_heavy_atom_ang": 0.4, "binding_energy_eV": {"r²SCAN": 206.03, "HSE06": 206.06, "PBEsol": 205.91}, "shifts": [{"from": "free AlMe2Cl's Cl bonded to Al", "eV": {"r²SCAN": 0.68, "HSE06": 0.73, "PBEsol": 0.54}, "initial-state_part_in_r²SCAN_eV": 2.91, "final-state_part_in_r²SCAN_eV": -2.23}], "in_r²SCAN": {"bader_charge_without_and_with_the_hole_e": [-0.76, -0.06], "species'_gain_of_bader_electrons_with_the_hole": 0.24, "correction_for_the_hole's_images_already_included_eV": 2.74}}, {"line": "C 1s", "atom": "C3", "which_is": "C in C2H6AlCl, bonded to 3 H and Al", "atoms_like_it_with_itself": 2, "bond_lengths_ang": {"H": [1.09, 1.09, 1.09], "Al": [1.93]}, "height_over_the_clean_face's_outermost_heavy_atom_ang": 2.5, "binding_energy_eV": {"r²SCAN": 289.1, "HSE06": 289.15, "PBEsol": 289.16}, "shifts": [{"from": "free AlMe2Cl's C bonded to 3 H and Al", "eV": {"r²SCAN": -0.81, "HSE06": -0.79, "PBEsol": -0.84}, "initial-state_part_in_r²SCAN_eV": 0.31, "final-state_part_in_r²SCAN_eV": -1.12}], "in_r²SCAN": {"bader_charge_without_and_with_the_hole_e": [-0.72, -1.36], "species'_gain_of_bader_electrons_with_the_hole": 0.1, "correction_for_the_hole's_images_already_included_eV": 3.3}}, {"line": "Si 2p3/2", "atom": "Si4", "which_is": "surface Si bonded to 3 Si, and to Cl of the species", "atoms_like_it_with_itself": 1, "bond_lengths_ang": {"Si": [2.33, 2.35, 2.35], "species Cl": [2.14]}, "height_over_the_clean_face's_outermost_heavy_atom_ang": -1.6, "binding_energy_eV": {"r²SCAN": 106.91, "HSE06": 107.11, "PBEsol": 106.88}, "shifts": [{"from": "the substrate's own line", "eV": {"r²SCAN": 0.92, "HSE06": 0.93, "PBEsol": 0.82}, "initial-state_part_in_r²SCAN_eV": 0.7, "final-state_part_in_r²SCAN_eV": 0.22}], "in_r²SCAN": {"bader_charge_without_and_with_the_hole_e": [0.44, -0.64], "correction_for_the_hole's_images_already_included_eV": 2.46}}, {"line": "F 1s", "atom": "F5", "which_is": "surface F bonded to Al of the species", "atoms_like_it_with_itself": 1, "bond_lengths_ang": {"species Al": [1.72]}, "height_over_the_clean_face's_outermost_heavy_atom_ang": 0.0, "binding_energy_eV": {"r²SCAN": 690.82, "HSE06": 690.76, "PBEsol": 690.74}, "in_r²SCAN": {"bader_charge_without_and_with_the_hole_e": [-0.88, -0.07], "correction_for_the_hole's_images_already_included_eV": 2.81}}], "agreement_of_the_functionals": {"shifts_whose_sign_they_agree_on": 4, "shifts_whose_sign_they_disagree_on": 0, "their_mean_span": "0.11 eV, or 13% of the shifts' mean size"}, "clean_face's_top_atoms'_binding_energies_in_r²SCAN_eV": ["F bonded to Si, 0.0 Å deep: 691.84", "Si bonded to F and 3 Si, 1.6 Å deep: 106.94", "Si bonded to 4 Si, 2.4 Å deep: 105.70"], "structure": {"about": "In Å, with z along the outward normal. The atoms with lines are numbered, and the rest of the species and the slab's nearest atoms follow.", "cell_ang": [[11.531, 0.0, 0.0], [-5.766, 9.986, 0.0], [0.0, 0.0, 24.0]], "atoms": ["Al1 0.00 0.00 0.00", "Cl2 0.00 -2.25 -1.17", "C3 1.73 -0.01 0.86", "Si4 0.01 -1.74 -3.24", "F5 0.01 0.62 -1.61", "C -1.74 -0.01 0.85", "H -1.99 0.99 1.22", "H -1.76 -0.69 1.71", "H -2.54 -0.31 0.18", "H 1.99 0.99 1.23", "H 2.54 -0.31 0.19", "H 1.75 -0.69 1.72", "Si 0.01 -3.93 -4.04", "Si -1.92 -0.57 -3.91", "Si 1.93 -0.57 -3.90", "F -2.24 1.87 -1.61", "F 2.25 1.87 -1.61", "F -3.87 -1.73 -1.60", "F 3.89 -1.73 -1.60", "Si -1.95 1.67 -3.18", "Si 1.96 1.67 -3.17", "Si 0.01 2.74 -3.92", "F -1.88 -5.06 -1.65", "F 1.90 -5.05 -1.65"]}, "run_times": ["the ground state of a slab in VASP, in PBEsol and then r²SCAN, with its answer to a field (82 atoms): 556 s on 16 vCPUs (Intel Xeon).", "the ground state of a slab in VASP, in PBEsol and then r²SCAN and then HSE06 (82 atoms): 908 s on 16 vCPUs (Intel Xeon).", "a core hole of a slab in VASP, in PBEsol and then r²SCAN, 5 runs (82 atoms): 254 to 405 s each on 16 vCPUs (AMD EPYC, Intel Xeon).", "a core hole of a slab in VASP, in PBEsol and then r²SCAN and then HSE06, 5 runs (82 atoms): 463 to 564 s each on 16 vCPUs (AMD EPYC, Intel Xeon)."]}